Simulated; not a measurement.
{"formula": "NiRhZnIn", "space_group": "F-43m", "property": "orbital make-up of the electronic states", "method": {"name": "r²SCAN, with Löwdin's projections of the states", "program": "our DFT code", "known_error": "In our tests on 61 crystals, our DFT code and VASP agreed within 0.05 eV on a centre and 1 point on a share nine times in ten, but another choice of orbitals often changes a share by 10 to 60% of itself, and typically moves a centre by 0.1 eV, or by 0.3 for an early metal's d and 0.7 for a metal's p."}, "notes": ["Our DFT code projects the states on free atoms' orbitals, made orthogonal by Löwdin's method, and our own script averages over energy, so counts and shares are approximate.", "A shell's centre is the mean energy of the middle 80% of its filled states, over all its element's atoms, and its marks are the means around their 10% and 90% points. Its count includes its share of the bonds, so a formally empty shell has one too.", "In our tests against measurement (in arXiv:1505.05245 and arXiv:2007.11150), r²SCAN put the d states of Zn and Cd 1.6 to 3.2 eV too high.", "Energies are from the Fermi level, and states are counted down to −12 eV, or −17 for Zn 3d, In 5s and In 5p. A shell may have gaps between its marks, so its centre is a mean and needn't be a level. Weight in a distant band can pull a mark far out, and the centre too.", "Densities of states are of both spins, and are converged to about 5%, except beside narrow peaks and in dips. Those at the Fermi level are averaged over about 0.1 eV, so beside a steep edge they take in its tail.", "The rest of the states lies in shells that aren't named, such as most elements' outer s, or in no orbital, as between the atoms. Most metals' empty p shells aren't projected on, so their neighbours' counts and shares take in part of that weight.", "These states are calculated without spin–orbit coupling, which would split In 5p."], "caution": "The crystal's structure or ground state is in some doubt; see the notes after the results.", "values": {"filled_shells": {"Ni 3d": {"electrons_per_atom": 9.0, "centre_eV": -1.8, "lower_mark_eV": -3.1, "upper_mark_eV": -1.1}, "Rh 4d": {"electrons_per_atom": 8.6, "centre_eV": -2.61, "lower_mark_eV": -4.8, "upper_mark_eV": -1.2}, "Zn 3d": {"electrons_per_atom": 10.0, "centre_eV": -7.48, "lower_mark_eV": -7.7, "upper_mark_eV": -7.0}, "In 5s": {"electrons_per_atom": 1.2, "centre_eV": -6.92, "lower_mark_eV": -9.1, "upper_mark_eV": -3.5}, "In 5p": {"electrons_per_atom": 2.6, "centre_eV": -4.04, "lower_mark_eV": -7.4, "upper_mark_eV": -1.3}}, "states_at_the_fermi_level_per_eV_per_atom": 0.51, "mean_states_per_eV_per_atom_in_ranges_from_the_fermi_level": {"−1.5 to 0 eV": 0.95, "−0.3 to 0 eV": 0.39, "0 to 0.3 eV": 0.57, "0 to 1.5 eV": 0.39}, "shares_at_the_fermi_level_percent": {"Ni 3d": 35, "Rh 4d": 32, "In 5p": 19, "In 5s": 2, "the rest": 12}, "states_at_the_fermi_level_per_eV_per_atom_of_its_element": {"Ni 3d": 0.72, "Rh 4d": 0.65, "Zn 3d": 0.009, "In 5s": 0.034, "In 5p": 0.39}}, "structure": {"cell": {"a": 6.111}, "sites": [["Ni", "4a", 0, 0, 0], ["Rh", "4b", 0.5, 0.5, 0.5], ["Zn", "4c", 0.25, 0.25, 0.25], ["In", "4d", 0.75, 0.75, 0.75]], "relaxed_in": "r²SCAN", "starting_structure": "a calculated one from the Open Quantum Materials Database"}, "ground_state": {"method": "r²SCAN", "program": "our DFT code", "energy_above_hull_meV_per_atom": 75, "magnetic_order": "ferromagnetic", "kind_of_order_is_decided_in_this_method": false}, "notes_on_the_results": {"notes": ["Within 1.5 eV of the Fermi level the density of states, per eV and atom and averaged over about 0.1 eV, is highest (3.31) at −1.40 eV. It stays above half of that from −2.23 to −1.23 eV, which reaches beyond those 1.5 eV. Within 1.5 eV of the Fermi level it is lowest (0.24) at −0.40 eV.", "The remaining notes are on the crystal's structure and ground state.", "The magnetic order is undecided, since the lowest states are too close to rank with confidence. DFT often gives a metal weak moments that the real one lacks, so this one's may not be real."]}, "run_times": {"this_property": ["Our DFT code, r²SCAN single point with density of states (4 atoms, 10×10×10 k-mesh, 19×19×19 k-mesh for the density of states, spin-polarised): 52 s on 4 vCPUs (AMD EPYC)."]}}